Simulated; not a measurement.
{"formula": "U2O2IBr", "space_group": "P4mm", "property": "a calculation that gave no result", "of": {"calculation": "an absorption spectrum", "settings": {"gap": "HSE06", "wavelength": 589, "thickness": 500}}, "method": {"name": "an absorption spectrum, for the crystal as relaxed in r²SCAN+rVV10", "program": "dft"}, "notes": ["The remaining notes are on the crystal's structure and ground state.", "A partly filled 5f shell has several states in r²SCAN, and a calculation can end in one that is up to 0.1 eV per atom above the lowest, with another gap and another ranking of the magnetic orders.", "The ground state's moments on uranium are the spins alone, without the orbital moments that spin–orbit coupling brings. The real moments on uranium, and their order, may be quite different, or they may vanish.", "With moments on an open 5f shell, the gap in r²SCAN+rVV10 was typically one to two thirds of HSE06's in our tests, both without spin–orbit coupling, which may narrow them.", "With spin–orbit coupling a gap in r²SCAN+rVV10 is usually too narrow, so it needn't be nearer the real one than the gap without.", "r²SCAN+rVV10 can choose the wrong magnetic order, or give one to a crystal that really has none."], "caution": "The crystal's structure or ground state is in some doubt; see the notes after the results.", "structure": {"cell": {"a": 4.016, "c": 8.438}, "sites": [["U", "1a", 0, 0, 0], ["U", "1b", 0.5, 0.5, 0.2957], ["O", "2c", 0.5, 0, 0.1494], ["I", "1a", 0, 0, 0.5094], ["Br", "1b", 0.5, 0.5, 0.8262]], "relaxed_in": "r²SCAN+rVV10", "starting_structure": "a calculated one from the Open Quantum Materials Database"}, "ground_state": {"method": "r²SCAN+rVV10", "program": "dft", "energy_above_hull_meV_per_atom": 6, "magnetic_order": "antiferromagnetic"}, "notes_on_the_results": {"notes": ["The electrons settled in another state when the spectrum was calculated.", "The remaining notes are on the crystal's structure and ground state.", "In its magnetic order, a distortion strains the crystal by up to 2.0%, which is averaged out in the structure that is given."]}, "run_times": {"this_calculation": ["r²SCAN+rVV10 single point with independent-particle optics (12 atoms, 192 k-points, 99 empty bands, k·p interpolation between the k-points, spin-polarised): 11 min on 16 vCPUs (AMD EPYC)."]}}